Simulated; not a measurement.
{"formula": "RbTiCl4", "space_group": "C2/c", "property": "refractive index and optical absorption", "method": {"name": "r²SCAN+U+rVV10 by independent particles, moved to HSE06's gap, without excitons, local fields, phonons or spin–orbit coupling", "program": "dft", "known_error": "We have no test on magnets, and in our tests on 54 other crystals with direct gaps over 1.2 eV, it missed the refractive index measured below the gap by 3% on average."}, "notes": ["In a magnet one shift for all transitions is crude, and those within an ion's own shell, which colour many such crystals, are missing.", "The onsets share the error of HSE06's gap. In our tests on 44 magnetic insulators of 3d metals, HSE06 missed the measured gap, mostly an edge of absorption, by 0.7 eV on average, and was usually too wide.", "Coordinates of k are in the reciprocal axes of the conventional cell.", "The remaining notes are on the crystal's structure and ground state.", "In our tests on five chlorides and bromides, the gap in r²SCAN with a U was up to 1.5 eV too narrow.", "r²SCAN+U+rVV10 can choose the wrong magnetic order, or give one to a crystal that really has none.", "A U can give moments to a compound with one d electron that really has none, as it does the metal SrVO₃, and VO₂, whose ions really pair."], "caution": "The crystal's structure or ground state is in some doubt; see the notes after the results.", "structure": {"cell": {"a": 9.697, "b": 13.61, "c": 6.311, "beta": 121.08}, "sites": [["Rb", "4e", 0, 0.1642, 0.25], ["Ti", "4e", 0, 0.5714, 0.25], ["Cl", "8f", 0.1676, 0.4397, 0.2105], ["Cl", "8f", 0.167, 0.3115, 0.724]], "relaxed_in": "r²SCAN+U+rVV10 (U = 1.4 eV on Ti)", "starting_structure": "a calculated one from the Alexandria database"}, "values": {"refractive_index_at_long_wavelengths": 1.72, "electronic_permittivity": 2.95, "refractive_index_at_589_nm": 1.76, "refractive_index_at_589_nm_by_polarisation": {"at 50° from c": 1.71, "along b": 1.77, "at 19° from a": 1.79}, "birefringence_at_long_wavelengths": 0.062, "birefringence_at_589_nm": 0.075, "abbe_number": null, "onset_of_direct_absorption_at_1_per_μm_eV": 2.99, "onset_above_band_gap_eV": 0.3, "onset_of_direct_absorption_at_10_per_μm_eV": 4.89, "direct_absorption_at_589_nm_per_μm": 0, "efficiency_of_an_ideal_solar_cell_0.5_μm_thick_by_direct_absorption_percent": 3.2}, "ground_state": {"method": "r²SCAN+U+rVV10", "program": "dft", "energy_above_hull_meV_per_atom": 59, "magnetic_order": "ferromagnetic", "kind_of_order_is_decided_in_this_method": false}, "notes_on_the_results": {"notes": ["Every transition is moved up by 1.12 eV, which makes the least direct gap 2.71 eV, as in HSE06. That is also its band gap, to within 0.02 eV.", "The transition across r²SCAN+U+rVV10's least direct gap, at a point near k = (0, 0.6, 0), is forbidden or nearly so: its Kane energy 2|p|²/m is under 0.01 eV. No transition at that point up to 3.0 eV higher has a mean Kane energy of 1 eV.", "Some polarisation reaches 1 per μm at 2.97 eV, and at 3.13 eV all of them do, a spread of 0.17 eV. The first polarisation lies at 26° from c and the last at 44° from a, 77° apart.", "Up to 10 eV, the mean ε₂, smoothed by 0.1 eV, has peaks of 0.22 at 3.1 eV, 1.6 at 5.6 eV and 2.8 at 7.6 eV.", "The mean index rises by 0.0358 from 656 to 486 nm, for an Abbe number of 21.2, which doesn't count, since the crystal absorbs at or near those wavelengths.", "Sunlight (AM1.5G) offers 4.1 mA/cm² above the band gap of 2.69 eV, of which a film 500 nm thick on a mirror, with no reflection at its front, absorbs 1.5. With only the radiative loss of a perfect absorber with that gap, a film's efficiency would be 3.2%.", "The remaining notes are on the crystal's structure and ground state.", "The crystal's relaxation moved far from the starting structure.", "The magnetic order is undecided, since the lowest states are too close to rank with confidence.", "The gap depends on the order: in r²SCAN+U+rVV10 and on the same k-points, another state, with opposed spins and no net moment, has a gap that is 0.06 eV wider."]}, "run_times": {"this_property": ["HSE06 single point with band energies (12 atoms, 24 k-points, bands at 4 k-points, spin-polarised): 47 s on 16 vCPUs (Intel Xeon).", "r²SCAN+U+rVV10 single point with independent-particle optics (12 atoms, 128 k-points, 123 bands, k·p interpolation between the k-points, spin-polarised): 49 s on 16 vCPUs (Intel Xeon).", "r²SCAN+U+rVV10 single point with independent-particle optics (12 atoms, 128 k-points, 1 k-point for the optics, 33 empty bands, spin-polarised): 47 s on 16 vCPUs (AMD EPYC).", "Together these used 38 vCPU-minutes."]}}